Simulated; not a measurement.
{"formula": "CaCu2In3", "space_group": "P6/mmm", "property": "orbital make-up of the electronic states", "method": {"name": "r²SCAN, with Löwdin's projections of the states", "program": "our DFT code", "known_error": "In our tests on 61 crystals, our DFT code and VASP agreed within 0.05 eV on a centre and 1 point on a share nine times in ten, but another choice of orbitals often changes a share by 10 to 60% of itself, and typically moves a centre by 0.1 eV, or by 0.3 for an early metal's d and 0.7 for a metal's p."}, "notes": ["Our DFT code projects the states on free atoms' orbitals, made orthogonal by Löwdin's method, and our own script averages over energy, so counts and shares are approximate.", "A shell's centre is the mean energy of the middle 80% of its filled states, over all its element's atoms, and its marks are the means around their 10% and 90% points. Its count includes its share of the bonds, so a formally empty shell has one too.", "Energies are from the Fermi level, and states are counted down to −12 eV, or −17 for In 5s and In 5p. A shell may have gaps between its marks, so its centre is a mean and needn't be a level. Weight in a distant band can pull a mark far out, and the centre too.", "Densities of states are of both spins, and are converged to about 5%, except beside narrow peaks and in dips. Those at the Fermi level are averaged over about 0.1 eV, so beside a steep edge they take in its tail.", "The rest of the states lies in shells that aren't named, such as most elements' outer s, or in no orbital, as between the atoms. Most metals' empty p shells aren't projected on, so their neighbours' counts and shares take in part of that weight.", "The empty d shell of Ca is projected on for the shares, and not for the counts.", "The d shell of Ca is wide enough to take in part of the neighbours' states, so its weight at the Fermi level can be too high.", "These states are calculated without spin–orbit coupling, which would split In 5p."], "structure": {"cell": {"a": 5.875, "c": 4.244}, "sites": [["Ca", "1a", 0, 0, 0], ["Cu", "2c", "1/3", "2/3", 0], ["In", "3g", 0.5, 0, 0.5]], "relaxed_in": "r²SCAN", "starting_structure": "a calculated one from the Alexandria database"}, "values": {"filled_shells": {"Cu 3d": {"electrons_per_atom": 9.8, "centre_eV": -3.27, "lower_mark_eV": -3.9, "upper_mark_eV": -2.6}, "In 5s": {"electrons_per_atom": 1.1, "centre_eV": -6.12, "lower_mark_eV": -9.2, "upper_mark_eV": -1.8}, "In 5p": {"electrons_per_atom": 2.7, "centre_eV": -3.16, "lower_mark_eV": -7.4, "upper_mark_eV": -0.6}}, "states_at_the_fermi_level_per_eV_per_atom": 0.27, "mean_states_per_eV_per_atom_in_ranges_from_the_fermi_level": {"−1.5 to 0 eV": 0.41, "−0.3 to 0 eV": 0.31, "0 to 0.3 eV": 0.24, "0 to 1.5 eV": 0.31}, "shares_at_the_fermi_level_percent": {"In 5p": 53, "Ca 3d": 18, "In 5s": 10, "Cu 3d": 9, "the rest": 10}, "states_at_the_fermi_level_per_eV_per_atom_of_its_element": {"Ca 3d": 0.29, "Cu 3d": 0.072, "In 5s": 0.057, "In 5p": 0.29}}, "ground_state": {"method": "r²SCAN", "program": "our DFT code", "energy_above_hull_meV_per_atom": 117, "magnetic_order": "none"}, "notes_on_the_results": {"notes": ["Within 1.5 eV of the Fermi level the density of states, per eV and atom and averaged over about 0.1 eV, is highest (0.53) at −1.00 eV. Within 1.5 eV of the Fermi level it is lowest (0.21) at +0.40 eV."]}, "run_times": {"this_property": ["Our DFT code, r²SCAN single point with density of states, 2 runs (6 atoms, 441 k-points, 2,704-point k-mesh for the density of states): 28 to 34 s each on 4 vCPUs (Intel Xeon).", "Of these, the runs added for the analysis of the shells (methods run: r²SCAN) used 2.3 vCPU-minutes.", "Of these, the runs added for the analysis of the Fermi level (methods run: r²SCAN) used 1.9 vCPU-minutes.", "A calculation may also rest on runs that weren't added for it."]}}